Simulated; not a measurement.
{"formula": "Sm3Si2O6Cl5", "space_group": "C2/m", "property": "lattice thermal conductivity", "of": {"temperature_K": 300}, "method": {"name": "harmonic phonons by finite displacements in r²SCAN", "program": "Our DFT code for the forces and phonopy 4.13 for the interpolation, with our own scripts for the force constants and sums", "known_error": "In our tests of r²SCAN, 11 of 136 crystals with a measured structure had an imaginary mode, and in 7 crystals whose lowest mode was at 20i to 73i cm⁻¹, VASP's lay within 9 cm⁻¹ of it."}, "notes": ["Wavevectors q are in the reciprocal axes of the conventional cell.", "Our tests of these vibrations against measurement had no crystal with a partly filled 4f shell in the core.", "The remaining notes are on the crystal's structure and ground state.", "Sm is calculated as trivalent, with its 4f electrons held in the core, so their moment and levels are left out. Its PAW file is pslibrary's, regenerated with an added f projector that was set by agreement with VASP.", "Sm's empty 4f level may really lie below the conduction band, and narrow the gap.", "The gap in r²SCAN is usually too narrow, unless a real 4f level lies inside it."], "caution": "Some of these results are doubtful; see the notes after them.", "structure": {"cell": {"a": 10.64, "b": 10.579, "c": 11.913, "beta": 103.1}, "sites": [["Sm", "4e", 0.25, 0.25, 0], ["Sm", "8j", 0.1665, 0.248, 0.6687], ["Si", "8j", 0.036, 0.1445, 0.1419], ["O", "4g", 0, 0.1465, 0], ["O", "4i", 0.0464, 0, 0.1865], ["O", "8j", 0.086, 0.2155, 0.828], ["O", "8j", 0.1736, 0.2147, 0.1719], ["Cl", "4i", 0.2314, 0, 0.6684], ["Cl", "4i", 0.3157, 0, 0.0036], ["Cl", "4i", 0.3819, 0, 0.3588], ["Cl", "8j", 0.106, 0.2127, 0.4203]], "relaxed_in": "r²SCAN", "starting_structure": "a calculated one from the Materials Project"}, "values": {"conductivity_W_per_m_K": null}, "ground_state": {"method": "r²SCAN", "program": "our DFT code", "energy_above_hull_meV_per_atom": 12, "magnetic_order_without_4f_moments": "none"}, "notes_on_the_results": {"notes": ["No conductivity was calculated, since the Boltzmann equation needs every phonon to be real.", "There are imaginary modes at 6 of the 6 wavevectors that were calculated. The lowest calculated mode is 99i cm⁻¹ at the zone-boundary point q = (1, 0, 0). It has 53% of its kinetic energy on Sm and 46% on O. O moves furthest. So the crystal would distort at 0 K, unless zero-point motion prevents it. Heat can make such a structure stable, which harmonic phonons can't show."]}, "run_times": {"this_property": ["Our DFT code, r²SCAN single point, 235 runs: from 16 s (32 atoms, 32 k-points) to 75 s (64 atoms, 16 k-points) on 16 vCPUs, summing to 2.4 h.", "Our DFT code, r²SCAN DFPT permittivity and Born charges with their ground state (32 atoms, 18 k-points, 144-point k-mesh for the field's response in a reduced basis): 6.4 min on 16 vCPUs (AMD EPYC).", "phonopy, phonon spectrum and thermal properties from given force constants (32 atoms): 10 s on 4 vCPUs (AMD EPYC).", "phonopy, phonon density of states from given force constants (32 atoms): 4 s on 4 vCPUs (AMD EPYC).", "Together these used 41 vCPU-hours."]}}